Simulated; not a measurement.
{"formula": "Fe5C2", "space_group": "C2/c", "property": "surface energy and work function", "of": {"face": "(1 0 0)", "termination": "half a plane of Fe, with Fe at 1.07 Å and C at 1.26 Å beneath it as cut"}, "method": {"name": "r²SCAN on a slab", "program": "dft", "known_error": "In our r²SCAN tests on four faces of Fe and Ni, work functions were 0.25 to 1.0 eV too low, and Fe's mean surface energy matched measurement; other magnets' are untested."}, "notes": ["The slab was started in the crystal's magnetic order, and no other was tried at the face.", "The surface stress is rough: in our test on one face of a metal, it went from 0.8 to 1.9 N/m with the mesh and the thickness.", "The moments are sizes, for each element's outermost atoms, however deep those lie. Each is within a sphere whose radius is about 0.4 of its atom's shortest bond, so a change in that bond at the face changes the value by that alone.", "The cut leaves half of one plane on each side, and a face that ends in a whole plane can have very different values.", "The cut breaks 51.2 Fe–Fe (2.44 to 2.66 Å) and 34.1 Fe–C (2.04 to 2.58 Å) bonds per nm², for the two new faces together.", "The slab is bare and stoichiometric. A learned potential (PET-OMat) chose its cut and starting positions, from which r²SCAN relaxed it. A reconstruction may have been missed, and no other thickness was tried.", "The remaining notes are on the crystal's structure and ground state.", "r²SCAN puts the magnetic metals Cr, Fe and Co too low in energy beside many of their compounds, so one that has been made can seem unstable, most of all where that element is among its competing phases.", "r²SCAN can give a metal moments that are too large, or that the real one lacks, and can choose the wrong order."], "structure": {"cell": {"a": 11.335, "b": 4.614, "c": 5.08, "beta": 98.42}, "sites": [["Fe", "4e", 0, 0.0776, 0.25], ["Fe", "8f", 0.0951, 0.42, 0.9152], ["Fe", "8f", 0.2174, 0.0909, 0.3131], ["C", "8f", 0.1126, 0.1911, 0.585]], "relaxed_in": "r²SCAN", "starting_structure": "a calculated one from the Materials Project", "slab": {"atoms": 56, "thickness_A": 11.2, "surface_cell": {"a": 5.08, "b": 9.23, "gamma": 90.0}}}, "values": {"surface_energy_J_per_m2": 2.1, "work_function_eV": 4.22, "tensile_surface_stress_averaged_over_directions_N_per_m": 0.8, "outer_atoms_move_out_from_slab_middle_A": {"Fe": -0.14}, "moment_within_spheres_of_topmost_atoms_μB": {"Fe": 2.46}, "their_moment_within_spheres_in_the_crystal_μB": {"Fe": 1.9}}, "ground_state": {"method": "r²SCAN", "program": "dft", "energy_above_hull_meV_per_atom": 173, "magnetic_order": "ferromagnetic"}, "notes_on_the_results": {"notes": ["Another cut of this face gives 2.11 J/m², as the mean of its two sides."]}, "run_times": {"this_property": ["The learned potential PET-OMat, first guess at the structure, which DFT may not use (14 atoms): 11 s on 4 vCPUs (Intel Xeon).", "The learned potential PET-OMat, screening and relaxations of candidate slabs, 4 runs: from 56 s (at most 96 atoms, 1 face) to 3.4 min (at most 96 atoms, 12 faces) on 16 vCPUs (AMD EPYC), summing to 6.9 min.", "r²SCAN relaxation in a fixed cell (56 atoms, 40 k-points, spin-polarised, cell with vacuum, 7 steps): 4.6 min on 16 vCPUs (AMD EPYC).", "r²SCAN relaxation in a fixed cell, 2 runs (spin-polarised, cell with vacuum): 7 s (28 atoms, 64 k-points, 6 steps) and 10 s (56 atoms, 32 k-points, 8 steps) on one H100 GPU.", "r²SCAN single point, 5 runs (spin-polarised): from 75 s (14 atoms, 1,584 k-points) to 4.2 min (56 atoms, 77 k-points, cell with vacuum) on 16 vCPUs (AMD EPYC), summing to 11 min.", "r²SCAN single point (56 atoms, 66 k-points, spin-polarised, cell with vacuum): 7 s on one H100 GPU.", "r²SCAN relaxation in a fixed cell (42 atoms, 48 k-points, spin-polarised, cell with vacuum, 7 steps): 2.8 min on 16 vCPUs (AMD EPYC).", "r²SCAN single point, 2 runs (spin-polarised): 86 s (14 atoms, 1,404 k-points) and 2.8 min (42 atoms, 108 k-points, cell with vacuum) on 16 vCPUs (AMD EPYC).", "Together these used 7.8 vCPU-hours and 24 s of an H100.", "These runs were for 4 cuts of its faces together."]}}